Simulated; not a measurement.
{"formula": "Ca3Ce2TiP6", "space_group": "C2/m", "property": "relaxed structure and formation energy", "method": {"name": "r²SCAN", "program": "dft", "known_error": "On compounds other than oxides and halides in our tests, it missed measured formation enthalpies by 0.06 eV per atom and volumes by 1.6% on average. Its competing phases and elements may have used any of our builds. Put on one zero, their energies agreed within 0.13 meV per atom in nine of ten, but about one magnetic run in fifty ended in another state."}, "notes": ["A learned potential took the relaxation's first steps, and DFT finished it. No distortion of lower symmetry was looked for, except any that an order of spins or orbitals brings, so the crystal may be unstable against one.", "The hull is built from a list of measured and predicted phases of these elements, in the same method. Most of those were relaxed by a learned potential and then loosely by DFT, which in a few left the potential's cell as it was.", "In our tests the cohesive energies of 22 transition metals missed by 0.4 eV per atom on average, and a compound carries its elements' errors in proportion.", "A label such as Ca1 counts that element's sites, in the structure's order.", "Our list of phases has no other structure of this formula, so none was compared.", "r²SCAN leaves the 4f electron of trivalent Ce at the Fermi level, which can make an insulator a metal. A partly filled 4f shell has several states in r²SCAN, and a calculation can end in one that is up to 0.1 eV per atom above the lowest."], "caution": "Some of these results are doubtful; see the notes after them.", "values": {"formation_energy_eV_per_atom": -1.396, "energy_above_hull_meV_per_atom": 56, "cohesive_energy_eV_per_atom": 4.66, "band_gap_eV": 0.46, "gap_is_direct": false, "least_direct_gap_eV": 0.74, "density_g_per_cm3": 3.83, "volume_Å3_per_atom": 22.94, "magnetic_order": "none", "dimensions_of_bonding": 3, "is_polar": false, "nearest_neighbours_Å": {"Ti–P": 2.62, "Ce–P": 2.81, "Ca–P": 2.89}, "neighbours": {"Ca1": "6 P (4 at 2.89 and 2 at 3.07 Å) [CaP₆ octahedron, angles 81 to 99°]", "Ca2": "6 P (2 at 2.89, 2 at 2.91 and 2 at 3.03 Å) [CaP₆ octahedron, angles 80 to 96°]", "Ce": "6 P (2 at 2.81 and 4 at 2.82 Å) [CeP₆ octahedron, angles 81 to 95°]", "Ti": "6 P at 2.62 Å [TiP₆ octahedron]", "P1": "1 Ti at 2.62 Å, 2 Ce at 2.81 Å and 3 Ca (2 at 2.91 and 1 at 3.07 Å)", "P2": "1 Ti at 2.62 Å, 2 Ce at 2.82 Å and 3 Ca (2 at 2.89 and 1 at 3.03 Å)"}, "shortest_distances_of_other_pairs_Å": {"Ca–Ca": 3.97, "Ce–Ce": 3.99, "Ce–Ti": 4.0}, "lowest_mixture_of_other_formulas": [{"formula": "CaP", "space_group": "P-62m", "share_of_atoms": 0.433, "formation_energy_eV_per_atom": -1.283, "structure_is_from": "the Materials Project"}, {"formula": "CaCe5P6", "space_group": "C2/m", "share_of_atoms": 0.4, "formation_energy_eV_per_atom": -1.693, "structure_is_from": "Alexandria"}, {"formula": "TiP", "space_group": "P6_3/mmc", "share_of_atoms": 0.167, "formation_energy_eV_per_atom": -1.314, "structure_is_from": "the Materials Project"}], "energy_above_that_mixture_meV_per_atom": 56}, "structure": {"cell": {"a": 6.932, "b": 12.014, "c": 7.009, "beta": 109.39}, "sites": [["Ca", "2a", 0, 0, 0], ["Ca", "4g", 0, 0.3305, 0], ["Ce", "4h", 0, 0.1662, 0.5], ["Ti", "2d", 0, 0.5, 0.5], ["P", "4i", 0.264, 0, 0.7243], ["P", "8j", 0.2309, 0.3438, 0.7248]], "relaxed_in": "r²SCAN", "before_relaxation": {"source": "a calculated one from the Alexandria database", "space_group": "C2/m", "cell": {"a": 6.93, "b": 12.012, "c": 7.007, "beta": 109.41}, "sites": [["Ca", "2a", 0, 0, 0], ["Ca", "4g", 0, 0.33, 0], ["Ce", "4h", 0, 0.1661, 0.5], ["Ti", "2d", 0, 0.5, 0.5], ["P", "4i", 0.2643, 0, 0.7243], ["P", "8j", 0.2307, 0.3439, 0.7243]]}}, "notes_on_the_results": {"notes": ["With a gap as narrow as this crystal's, r²SCAN can put the wrong valley lowest, as it does in Ge.", "Through its 6 P, each Ca shares edges with 6 Ca, 4 Ce and 2 Ti, and corners with 4 Ce and 2 Ti. Through its 6 P, Ce shares edges with 6 Ca, 3 Ce and 3 Ti, and corners with 6 Ca. Through its 6 P, Ti shares edges with 6 Ca and 6 Ce, and corners with 6 Ca.", "The formation energy is relative to fcc Ca, fcc Ce, ω-Ti (lower in r²SCAN than its usual form) and black P (measured enthalpies usually start from red P or else from white P, which lies higher).", "No moments survive from a start with parallel spins.", "The band gap is indirect, from Γ to the zone-boundary point k = (0, 1, 0). The least direct gap lies at Γ. Here k is in the reciprocal axes of the conventional cell.", "In r²SCAN, a gap as narrow as this crystal's is often half the real one, or less.", "Its Ce comes out tetravalent, with no moment, which is doubtful in a compound without N, O, F or Cl: in our tests Ce was trivalent in all 30 such compounds that had a gap and a measured structure, though most of their formulas ask for that. So the real crystal, if it exists, may have moments on Ce, and then a narrower gap or none, whatever the method's usual error."]}, "run_times": {"relaxation_and_ground_state": ["The learned potential PET-MAD, first guess at the structure, which DFT may not use (12 atoms): 10 s on 4 vCPUs (AMD EPYC).", "r²SCAN single point, 2 runs (12 atoms): 34 s (135 k-points) and 44 s (36 k-points, spin-polarised) on 4 vCPUs (Intel Xeon).", "r²SCAN single point (12 atoms, 192 k-points): 11 s on 16 vCPUs (Intel Xeon).", "r²SCAN relaxation (12 atoms, 80 k-points, 5 steps): 12 s on 16 vCPUs (Intel Xeon).", "r²SCAN single point with band energies (12 atoms, 100 k-points, bands at 151 k-points): 13 s on 16 vCPUs (Intel Xeon).", "r²SCAN single point with band energies (12 atoms, 100 k-points, bands at 10 k-points): 19 s on 4 vCPUs (Intel Xeon).", "Together these used 17 vCPU-minutes."]}}